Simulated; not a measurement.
{"formula": "CaMnIn2Cl6", "space_group": "R-3", "property": "magnetic ground state among collinear orders", "method": {"name": "r²SCAN+U+rVV10 (U = 1.7 eV on Mn)", "program": "dft", "known_error": "On oxides and halides with a U in our tests, it told rightly whether a magnet has a net moment or is an antiferromagnet in 158 of 184, missed measured ordered moments by 0.3 μB on average, and gave an order to 10 of 11 that really have none. Its competing phases and elements may have used any of our builds. Put on one zero, their energies agreed within 0.13 meV per atom in nine of ten, but about one magnetic run in fifty ended in another state."}, "notes": ["The moments are spins alone, and a site's is that within a sphere whose radius is about 0.4 of its atom's shortest bond.", "In our tests on five chlorides and bromides, the gap in r²SCAN with a U was up to 1.5 eV too narrow."], "caution": "Some of these results are doubtful; see the notes after them.", "values": {"magnetic_order": "antiferromagnetic", "kind_of_order_is_decided_in_this_method": true, "net_moment_μB_per_formula_unit": 0.0, "site_moments_μB": {"Mn": [4.48, -4.48]}, "list_of_orders": [{"order": "the ground state's order (spins opposed in all of the Mn–Mn pairs at 7.14 Å)", "energy_meV_per_magnetic_atom": -0.7}, {"order": "spins opposed in 1/3 of the Mn–Mn pairs at 7.14 Å", "energy_meV_per_magnetic_atom": -0.5}, {"order": "spins opposed in 2/3 of the Mn–Mn pairs at 7.14 Å", "energy_meV_per_magnetic_atom": -0.4}, {"order": "parallel spins", "energy_meV_per_magnetic_atom": 0}]}, "structure": {"cell": {"a": 7.342, "c": 17.243}, "sites": [["Ca", "3a", 0, 0, 0], ["Mn", "3b", 0, 0, 0.5], ["In", "6c", 0, 0, 0.2646], ["Cl", "18f", 0.0186, 0.4412, 0.2508]], "relaxed_in": "r²SCAN+U+rVV10 (U = 1.7 eV on Mn)", "starting_structure": "a calculated one from the Alexandria database"}, "ground_state": {"method": "r²SCAN+U+rVV10", "program": "dft", "energy_above_hull_meV_per_atom": 27}, "notes_on_the_results": {"notes": ["By their coarse meshes of k-points, the list's energies can be several meV off.", "Spins are opposed in all of the Mn–Mn pairs at 7.14 Å and in none at 7.34 Å. The spins form alternating (001) layers, 5.7 Å apart. With its spins parallel, the net moment is 5.00 μB per formula unit, which counts the spin outside the spheres too. The spins lie 7.1 Å or more apart and hardly couple, so they would be paramagnetic at all but the lowest temperatures.", "This is the lowest state found from four collinear starts. The list's distances and energies, per Mn, are from rougher runs with fewer k-points, on the structure relaxed from parallel spins. With the full k-points, and relaxed only where that promised a gain, this state lies 0.7 meV per Mn below parallel spins. Relaxing this order promised next to no gain, so its structure is the one to which the parallel start relaxed."]}}